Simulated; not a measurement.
{"formula": "Ba2ZrS4", "space_group": "I4/mmm", "property": "relaxed structure and ground state", "method": {"name": "SCAN", "program": "VASP 6.6.1", "in_general": "The crystal is relaxed with density functional theory in VASP, a plane-wave PAW code, using SCAN, a meta-GGA functional, with spin. DFT starts from a learned potential's guess (PET-MAD or PET-OMat) where that lies near the starting structure, and from the starting structure too where the guess goes far. A few collinear magnetic orders are tried wherever a moment survives, and the relaxation keeps the starting symmetry unless such an order lowers it. All this is at 0 K, for perfectly ordered crystals, without zero-point energy, spin–orbit coupling, a Hubbard U or long-range dispersion forces. VASP gives the energies, forces and stresses, and our own optimiser moves the atoms and the cell, with the stress corrected for the finite cutoff."}, "values": {"volume_Å3_per_atom": 27.97, "density_g_per_cm3": 4.19, "formation_energy_eV_per_atom": -2.238, "band_gap_eV": 0.93, "least_direct_gap_eV": 1.09, "magnetic_order": "none"}, "structure": {"cell": {"a": 4.978, "c": 15.804}, "sites": [["Ba", "4e", 0, 0, 0.3582], ["Zr", "2a", 0, 0, 0], ["S", "4c", 0, 0.5, 0], ["S", "4e", 0, 0, 0.1633]], "relaxed_in": "SCAN", "starting_structure": "a calculated one from the Materials Project", "before_relaxation": {"space_group": "I4/mmm", "cell": {"a": 4.989, "c": 15.881}, "sites": [["Ba", "4e", 0, 0, 0.3582], ["Zr", "2a", 0, 0, 0], ["S", "4c", 0, 0.5, 0], ["S", "4e", 0, 0, 0.1627]]}}, "notes_on_the_results": {"notes": ["Relaxed Ba₂ZrS₄: space group I4/mmm, 7 atoms in the primitive cell, 27.97 Å³ per atom, 4.19 g/cm³", "Neighbours: Ba has 9 S (1 at 3.08, 4 at 3.35 and 4 at 3.54 Å). Zr has 6 S (4 at 2.49 and 2 at 2.58 Å) [ZrS₆ octahedron]. S1 has 2 Zr at 2.49 Å (180° apart) and 4 Ba at 3.35 Å. S2 has 1 Zr at 2.58 Å and 5 Ba (1 at 3.08 and 4 at 3.54 Å).", "Formation energy: −2.238 eV per atom, from bcc Ba (space group Im-3m), ω-Zr (space group P6/mmm; SCAN puts this form 15 meV per atom lower than hcp Zr) and orthorhombic S₈ (space group Fddd).", "Magnetism: no moments survive from a start with parallel spins.", "Band gap (SCAN): 0.93 eV, indirect, from the zone-boundary point k = (0.5, 0.5, 0) to Γ. The least direct gap is 1.09 eV, at Γ. Here k is in the reciprocal axes of the conventional cell."]}, "run_times": {"this_calculation": ["VASP, SCAN single point, 2 runs (7 atoms): 1.7 min (100 k-points) and 29 min (32 k-points, spin-polarised, light settings) on 4 vCPUs (AMD EPYC).", "The learned potential PET-OMat, finite-difference Hessian to precondition DFT's relaxation (7 atoms): 8 s on 4 vCPUs (AMD EPYC).", "VASP, SCAN relaxation (7 atoms, 75 k-points, 3 steps): 3.4 min on 4 vCPUs (AMD EPYC).", "VASP, SCAN single point with band energies (7 atoms, 100 k-points, bands at 73 k-points): 5.5 min on 4 vCPUs (AMD EPYC).", "Together these used 2.6 vCPU-hours."]}}